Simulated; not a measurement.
{"step": "Rh(MeCp)* → Rh* + (MeCp)*", "abbreviations": {"MeCp": "methylcyclopentadienyl, C6H7"}, "face": "Rh(111)", "about": "Part of a network of reactions for the thermal atomic layer deposition of Rh on itself. The slab was cut from the crystal at rev-vdW-DF2's lattice (a = 3.811 Å), and is 6.6 Å thick, with its lowest 50% of atoms held. In rev-vdW-DF2's tests of this slab with Cl, CO and an adatom, a finer k-mesh than the energies' moved an energy of adsorption by up to 0.01 eV (0.6%), a wider cell (where the site was the same) by 0.04 eV (2.1%), and more held layers by 0.06 eV (3.0%), where the percentages are of those energies' mean size. The clean slab has no moment in rev-vdW-DF2, but r²SCAN+rVV10 has a magnetic state that is 3 meV an atom lower, which isn't used.", "method": "Plane-wave PAW DFT in our DFT code. rev-vdW-DF2 made the structures and vibrations, from starts that learned potentials proposed, and r²SCAN+rVV10, optB88-vdW and RPBE are single points on those structures. optB88-vdW is close kin to rev-vdW-DF2, so their agreement shows little, and RPBE has no dispersion, so it binds large fragments too weakly. A star marks what is adsorbed. Each fragment is alone in its cell on a clean face, where a film that grows is crowded and rough. Energies are electronic, with no zero-point energy unless they say so. The slab is Rh64, with its lowest 32 atoms held, in a cell of 1.01 nm² by 25 Å, with a dipole correction. Its k-mesh is 2×2 shifted for structures and 3×3 shifted for energies, which are extrapolated from a Gaussian smearing of 0.2 eV. Each energy had a search for lower electronic states. rev-vdW-DF2's also tested for a magnet, and the other methods have spin only where it found one. Wavenumbers are with the slab held still, so by the reduced mass the stretch of a bond to one of its atoms is too low, by up to about half where that atom is much the lighter. Reactants and products are each at their lowest found, and apart, from runs that aren't among those timed here. Atoms count as bonded within 1.22 times the sum of their covalent radii plus 0.1 Å, and hollows of different stacking aren't told apart.", "search": "The learned potential PET-MAD began 32 scans, and refined the lowest, which it also tried at 24 other places. Another learned potential climbed from 32 copies of the lowest tops. DFT tried 3 of the lowest paths, and a lower one may exist. Moves between sites and conformers are taken to be faster than the step. One calculator jumped between all these structures, which is the likely cause of any warning on its trajectory's energy.", "known_errors": ["Against 15 barriers of small molecules on Ru, Rh, Ir and NiAl, derived from measurements (three are those of functionals that match molecular beams, one of them RPBE), the mean absolute error was 0.41 eV (46% of the mean size) in rev-vdW-DF2, 0.50 (55%) in r²SCAN+rVV10, 0.35 (39%) in optB88-vdW and 0.16 (18%) in RPBE. On average rev-vdW-DF2 put the 7 from the gas 0.56 eV (77%) too low, the 5 splittings on the surface 0.29 eV (31%) too low and the 3 recombinations 0.28 eV (22%) too high. In rev-vdW-DF2, 29 differences between them of over 0.2 eV (0.87 on average) were 58% off, and 86% had the right sign. So rev-vdW-DF2 missed our pass mark (0.2 eV and 25%, with differences under 50% off and 85% right in sign). RPBE met it. Trends between faces are barely tested. No measured case had a halogen, a precursor or a large ligand, or was on Mo or a silicide.", "In all 26 whole reactions that were checked against tabulated enthalpies (of metal halides, carbonyls and RuO₄), all four methods put the way from the gaseous precursor to the film too far uphill, by a mean 1.6 to 1.9 eV a molecule (47% to 57% of the mean size). Their spread doesn't show this error, and how it's shared among the steps is unknown.", "A random 162 steps were searched again on PET-MAD alone, about three times as hard and from another seed. In rev-vdW-DF2 its top was over 0.1 eV lower (about 14% of a typical barrier) in 24, and that much higher in 11. Only 10 of the lower ones were converged saddles that lead to the products, and those were at most 0.5 eV lower.", "As a test of the program alone, VASP made r²SCAN+rVV10 single points on the same structures for 1099 steps of smaller fragments without spin. Its barriers differed from our DFT code's by a mean 0.004 eV (0.6% of their mean size), and by at most 0.03."], "outcome": "The top is a saddle that was converged on DFT's forces, with a negative curvature along its mode. DFT relaxations from its two sides gave the structures before and after it. Those could stop at 0.05 eV/Å, so either may be a shelf and no true minimum. It's the highest point of a path of several stages, not all of which DFT followed. The reactants are still whole on both sides of this saddle, so it only changes how they're bound. A further search went on from there towards the products, and its top lies 0.51 eV lower in rev-vdW-DF2.", "top_above_the_reactants_eV": {"optB88-vdW": 1.02, "RPBE": 1.64}, "reaction_energy_eV": {"rev-vdW-DF2": 0.17, "r²SCAN+rVV10": 0.11, "optB88-vdW": 0.24, "RPBE": 0.83, "range": "0.72 eV, 213% of their mean size (0.13 eV without RPBE)", "signs": "agree"}, "rates": {"about": "By transition-state theory, at kT/h over the highest in free energy of the top and the two sides, with no tunnelling, diffusion or count of equivalent paths. Where two fragments meet, a constant is per site, and is to be multiplied by both coverages. The adsorbate's atoms vibrate harmonically on a rigid slab, with imaginary modes and those under 50 cm⁻¹ raised to that, which understates the entropy of what is loosely bound.", "°C": [200, 300, 400], "forward": {"rev-vdW-DF2_zero_point_change_to_the_top_eV": -0.1, "rev-vdW-DF2_prefactor_over_the_top_at_300_°C_per_s": "3.1e+11", "log10_rate_constant_per_s": {"rev-vdW-DF2": [2.2, 3.8, 5.0], "r²SCAN+rVV10": [2.2, 3.8, 5.0], "optB88-vdW": [1.7, 3.4, 4.6], "RPBE": [-5.0, -2.1, 0.0], "range": [7.2, 5.9, 5.0], "range_without_RPBE": [0.5, 0.4, 0.4]}}, "backward": {"rev-vdW-DF2_zero_point_change_to_the_top_eV": -0.05, "rev-vdW-DF2_prefactor_over_the_top_at_300_°C_per_s": "3.2e+12", "log10_rate_constant_per_s": {"rev-vdW-DF2": [4.5, 5.9, 6.9], "r²SCAN+rVV10": [3.9, 5.4, 6.5], "optB88-vdW": [4.7, 6.1, 7.1], "RPBE": [4.4, 5.9, 6.9], "range": [0.8, 0.7, 0.6], "range_without_RPBE": [0.8, 0.7, 0.6]}}}, "in_rev-vdW-DF2": {"apart": {"Rh(MeCp)*": "Rh to 3 Rh", "Rh*": "Rh to 3 Rh", "(MeCp)*": "C to 1 Rh (×5)"}, "along_the_path": {"before": {"eV_against_the_top_on_the_structures_mesh": -0.18, "parting_Rh1–C9_Å": 2.13, "bonded": "Rh to 3 Rh; C to 1 Rh (×3)"}, "top": {"eV_against_the_top_on_the_structures_mesh": 0.0, "parting_Rh1–C9_Å": 2.07, "bonded": "Rh to 3 Rh; C to 1 Rh (×2)"}, "after": {"eV_against_the_top_on_the_structures_mesh": -0.19, "parting_Rh1–C9_Å": 2.06, "bonded": "Rh to 3 Rh; C to 1 Rh (×3)"}}, "at_the_top": {"bonds_to_the_slab_Å": {"Rh1–Rh(s)": [2.5, 2.52, 2.54], "C6–Rh(s)": [2.12], "C13–Rh(s)": [2.16]}, "own_bonds_Å": {"C2–C6": 1.52, "C6–C7": 1.46, "Rh1–C9": 2.07, "C7–C9": 1.46, "Rh1–C11": 2.18, "C9–C11": 1.45, "C6–C13": 1.51, "C11–C13": 1.48}, "bader_charge_e": -0.07, "bader_charges_e": {"Rh1": 0.11, "C2": 0.02, "C6": -0.06, "C7": -0.1, "C9": -0.09, "C11": -0.09, "C13": -0.09}, "work_function_eV": {"clean": 5.43, "with_it": 4.35}, "d_band_centre_of_the_bonded_atoms_when_clean_eV": -1.77, "largest_move_of_a_slab_atom_Å": 0.14, "wavenumbers_cm-1": "32i 74 85 102 159 163 178 212 256 281 335 402 519 563 679 703 721 742 816 833 868 919 956 982 990 1017 1074 1174 1219 1268 1276 1330 1346 1412 1417 2879 2944 2987 2988 2994 3062 3063", "structure_Å": "Rh1 0.00 0.00 1.95; C2 5.11 -0.32 2.89; H3 4.90 -0.18 3.97; H4 5.59 -1.30 2.76; H5 5.81 0.47 2.57; C6 3.79 -0.23 2.13; C7 2.79 -1.26 2.39; H8 3.07 -2.30 2.58; C9 1.64 -0.65 3.04; H10 1.09 -1.20 3.82; C11 1.78 0.78 2.93; H12 1.34 1.52 3.61; C13 3.04 1.07 2.22; H14 3.60 1.95 2.57; Rh(s) -1.41 -0.82 -0.01; Rh(s) 1.39 -0.84 0.05; Rh(s) 0.02 1.62 0.01; Rh(s) 4.08 -0.76 0.10; Rh(s) 2.74 1.56 0.14"}}, "run_times": ["a search for a fragment's poses with the learned potential PET-MAD (78 atoms): 486 s on 16 vCPUs (Intel Xeon).", "a search for a step's saddles with the learned potential PET-MAD, 2 runs (78 atoms): 1,428 to 1,669 s each on 16 vCPUs (AMD EPYC, Intel Xeon).", "rev-vdW-DF2 search for a saddle and its ends in our DFT code, with the learned potential PET-MAD choosing the steps, 2 runs (78 atoms): 756 to 19,450 s each on 16 vCPUs (AMD EPYC, Intel Xeon).", "rev-vdW-DF2 relaxation of a slab in our DFT code (64 atoms): 27 s on 16 vCPUs (AMD EPYC).", "rev-vdW-DF2 single point on a slab in our DFT code, with a search for lower electronic states, 3 runs (64 to 78 atoms): 18 to 367 s each on 16 vCPUs (AMD EPYC).", "r²SCAN+rVV10 single point on a slab in our DFT code, with a search for lower electronic states, 2 runs (64 to 78 atoms): 101 to 144 s each on 16 vCPUs (AMD EPYC).", "optB88-vdW single point on a slab in our DFT code, with a search for lower electronic states, 2 runs (64 to 78 atoms): 40 to 79 s each on 16 vCPUs (AMD EPYC).", "RPBE single point on a slab in our DFT code, with a search for lower electronic states, 2 runs (64 to 78 atoms): 29 to 96 s each on 16 vCPUs (AMD EPYC, Intel Xeon).", "searches for saddles and their ends with a learned potential, and not DFT (78 atoms): 17 s on one shared H100.", "rev-vdW-DF2 force constants of an adsorbate by finite differences in our DFT code, 3 runs (78 atoms): 403 to 468 s each on 16 vCPUs (AMD EPYC)."]}